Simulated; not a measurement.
{"what": "the F 1s, Si 2p and O 1s XPS lines at a defect", "defect": "a dangling bond on Si, backed by one Ge, one O and one Si", "passivant": "F", "place": "0.4 Å into the Si₀.₅Ge₀.₅ from interface 4, the lower (001) face of Si₀.₅Ge₀.₅ under SiO₂", "stack": "HfO₂/SiO₂ on Si₀.₅Ge₀.₅(001)", "series": ["XPS lines: F on the dangling bonds in a stack of HfO₂/SiO₂ on Si₀.₅Ge₀.₅(001)", "XPS lines: F, at the dangling bond that H114 leaves in a stack of HfO₂/SiO₂ on Si(001), and in stacks of the same bonding, by the channel's share of Ge"], "model": "The clean cell has 289 atoms and is 10.9 × 10.9 Å in the plane. It repeats 16 Å of Si₀.₅Ge₀.₅, 6 Å of amorphous SiO₂, 10 Å of amorphous HfO₂ and 6 Å of amorphous SiO₂, with no vacuum. The cell is a periodic stack of 16 Å of Si₀.₅Ge₀.₅(001), at Si's r²SCAN lattice in the plane, and 10 Å of amorphous HfO₂, of about 9.5 g/cm³, with 6 Å of amorphous SiO₂ between them on each side. The alloy is ordered, and its outermost plane on each face is all Si. The channel's two faces have 24 Si–O and 4 Si–H bonds, and 2 Si–Si between their own atoms. The film has just enough oxygen to close every shell. The learned potentials NEP89 and PET-MAD melted the film and cooled it over about 160 ps, with restraints that kept the faces' chosen bonds, the layers and a small dipole, and kept it from crystallising. It was chosen from several such quenches for a clean gap and a weak field in the channel, in r²SCAN, as HfO₂/SiO₂ on Si(001), whose elements were then changed. r²SCAN made and undid 12 defects in it, to let it settle, and relaxed its atoms and its period. A real interface has many local structures, and this is only one model.", "method": "XPS binding energies by ΔSCF in VASP 6.6.1, with plane waves to 420 eV and PAW potentials, in the screened hybrid HSE06, the meta-GGA r²SCAN and the GGA PBEsol, each self-consistent. A binding energy is the total energy with one core electron taken from one atom, less the ground state's, with the atoms held. The valence electrons relax about the hole. The hole is spherical and has no spin, and the other core electrons are frozen, so there are no multiplets, spin–orbit splittings, satellites or widths. The structures were relaxed beforehand in our DFT code's HSE06. The runs have the one k-point (¼, ¼, ¼). The electron leaves the cell, and the hole's periodic images are removed by this study's own solution of Komsa and Pasquarello's model, with the layers' calculated optical permittivities. That leaves a lone hole at its nearest interface, with the thick layer on each side going on for ever, and with any layer of under 8.5 Å between them as it is. No layer has free carriers. The defect has the lowest form that a search found near its site, from starts that were built by rule or proposed by learned potentials. It's named as it was built, and its bonds show what it became. Only a few of the added and near atoms have a hole. Most near ones were picked for a bond to an added atom or for the largest change of their potential in our DFT code, so they aren't typical. Each charge has the spin that a search for lower electronic states found in our DFT code, and keeps it with the hole. Of the charges that stayed at the defect, those given are up to three that HSE06 has lowest as the Fermi level crosses the gap of Si₀.₅Ge₀.₅, with the one at its top, and the neutral one of a bare O vacancy. None under −4 was tried, and those over +4 only for some impurities and added protons. The defect's own images are removed by that model too, with static permittivities, and its cell is lined up with the clean stack at the far atoms. The PAW files are F, Ge_d_GW, H, Hf_sv_GW, O and Si_GW. VASP's warning from BRMIX comes once, as a charged cell's run starts from neutral atoms' densities, and is harmless there. Where mixing didn't settle, a run went on by direct minimisation, and any error from FEXCP is that first try's.", "known_errors": "Against measurements, this study's HSE06 values (r²SCAN's at metals) were off on average by 0.32 eV (28.4%) in 55 shifts of atoms at interfaces or defects (with the right sign in 50 of the 51 of 0.3 eV or more), 0.33 eV (12.1%) in 16 shifts between layers (with the right sign in 16 of the 16 of 0.3 eV or more) and 0.42 eV (42% of a typical shift of 1 eV) in 38 lines counted from another element's or from a metal's Fermi level. Our marks are 25% with nine right signs in ten for each of the first two groups, and 0.5 eV for the third. By those, the first misses. Without GeO₂'s values, whose miss led us to change Ge's PAW file, the first group was 0.29 eV (26.6%) off, and the first misses. 49 more measured values have no calculated one. A measured peak's assignment to a bonding is itself often inferred, and some were measured on another shell, as Ga's and Ge's 3d. Of the shifts in the first two groups, Si's 36 were 0.20 eV (10.8%) off; O's 12 were 0.50 eV (32.1%) off. As a test of the frozen core, HSE06's shifts between gas molecules were set against all-electron ΔSCF in PySCF: F 1s was, on average over 9 shifts, 0.05 eV (3%) off, mostly too large; Si 2p was, on average over 5 shifts, 0.26 eV (12%) too large; O 1s was, on average over 15 shifts, 0.02 eV (1%) off. In r²SCAN, a cell of twice the area moved six shifts in three clean stacks by up to 0.04 eV (4% of a shift of 1 eV), and a 4 × 4 mesh of k-points by up to 0.01. A shift between two layers includes this model's interface dipole. Its error can only be judged from the band offsets, which have the functional's own error too. In our DFT code's HSE06 its barrier for holes from amorphous HfO₂ into amorphous SiO₂, as a mean over its interfaces, is 0.54 eV (53%) under the median of 2 laboratories' measurements. Over this study's defects the size checks average 0.02, 0.03 and 0.07 eV at charges 0, ±1 and ±2 (about 9, 3 and 6% of the initial-state changes), though far-reaching forms have none. At ±3 and ±4, where few have one, the correction for the defect's images averages 0.4 eV (25%). No higher charge has one, so those are the least sure. ", "notes": ["No value is given where the far atoms' levels don't move as a lone hole would move them, so that its images can't be removed. That is so in HSE06 for O270 in the clean stack.", "A hole and its periodic images can pull an empty level under the filled ones, and the lowest state then has electrons in that level, which sudden photoemission need not put there. Where that happened or was likely, or the run didn't settle, the value is instead that of the state which direct minimisation reaches from the ground state's orbitals, with no empty bands, of which VASP warns. That is so in r²SCAN and PBEsol for O270 in the clean stack, O247 in the clean stack and O142 in the clean stack."], "conventions": "A shift is positive where the binding energy is higher, and counts from a layer's mean line in the clean stack: Si 2p from that of the Si₀.₅Ge₀.₅ and O 1s from that of the amorphous SiO₂ between interfaces 1 and 2. A mean line is that of the layer's regular inner atoms, with their mean initial state and the mean screening of up to three of them. A shift's initial-state part is that of the core's Kohn–Sham level in the ground state, and its final-state part is the rest, which comes from how the hole is screened. Each binding energy is calculated as a difference from the same line in a gas, and put on an absolute scale by the measured F 1s at 694.23 eV in HF (as given in Huang, J. Chem. Theory Comput., 20, 7990, 2024), Si 2p at 107.3 eV in SiH₄ (as given in Ozaki, arXiv:1607.05544, 2016) and O 1s at 539.9 eV in H₂O (as given in Huang, J. Chem. Theory Comput., 20, 7990, 2024). A shift uses no measured value. The valence edge of Si₀.₅Ge₀.₅ is its bulk's, at the layer's middle in the clean stack, in each functional's own bands, and a crystal's includes spin–orbit coupling. Its distance from this cell's last filled level is our DFT code's, with r²SCAN's for PBEsol. A measurement from the Fermi level is higher by that level's height over the edge. An IAO charge is an atom's charge in our DFT code's intrinsic atomic orbitals, in HSE06, without the hole. Atoms keep their numbers in the clean stack. A depth counts from the plane that divides two layers, which an interface's own atoms can lie on either side of. Interface 1 is the upper (001) face of Si₀.₅Ge₀.₅ under SiO₂. Interface 2 is the first interface of SiO₂ with HfO₂. Interface 3 is the second interface of SiO₂ with HfO₂. Interface 4 is the lower (001) face of Si₀.₅Ge₀.₅ under SiO₂. Added atoms follow the last. A change is an atom's binding energy with the defect, less its own in the clean stack. Places in Å count from the defect's centre, with z across the layers.", "mean_lines_of_the_clean_stack": [{"line": "Si 2p", "layer": "Si₀.₅Ge₀.₅", "inner_atoms": 32, "of_which_a_hole_counts_in_the_mean": 1, "shift_eV": "the zero", "Si 2p binding energy from the valence edge of Si₀.₅Ge₀.₅, eV": {"HSE06": 99.69, "r²SCAN": 99.8, "PBEsol": 100.09}, "standard_deviation_of_their_initial_state_shifts_in_PBEsol_eV": 0.07, "slope_of_the_layer's_initial_state_shifts_along_z_in_PBEsol_eV_per_nm": 0.03, "part of the line that is screening by the other layers, in the continuum model, eV": 0.02}, {"line": "Si 2p", "layer": "amorphous SiO₂ between interfaces 1 and 2", "inner_atoms": 9, "of_which_a_hole_counts_in_the_mean": 3, "shift_eV": {"HSE06": 3.7, "r²SCAN": 3.79, "PBEsol": 3.4}, "Si 2p binding energy from the valence edge of Si₀.₅Ge₀.₅, eV": {"HSE06": 103.39, "r²SCAN": 103.59, "PBEsol": 103.49}, "standard_deviation_of_their_initial_state_shifts_in_PBEsol_eV": 0.22, "slope_of_the_layer's_initial_state_shifts_along_z_in_PBEsol_eV_per_nm": -0.36, "part of the line that is screening by the other layers, in the continuum model, eV": -0.56}, {"line": "O 1s", "layer": "amorphous SiO₂ between interfaces 1 and 2", "inner_atoms": 14, "of_which_a_hole_counts_in_the_mean": 3, "shift_eV": "the zero", "O 1s binding energy from the valence edge of Si₀.₅Ge₀.₅, eV": {"HSE06": 532.53, "r²SCAN": 532.81, "PBEsol": 532.93}, "standard_deviation_of_their_initial_state_shifts_in_PBEsol_eV": 0.16, "slope_of_the_layer's_initial_state_shifts_along_z_in_PBEsol_eV_per_nm": -0.36, "part of the line that is screening by the other layers, in the continuum model, eV": -0.55}, {"line": "O 1s", "layer": "amorphous HfO₂", "inner_atoms": 27, "of_which_a_hole_counts_in_the_mean": 2, "shift_eV": {"HSE06": -1.42, "r²SCAN": -1.46, "PBEsol": -1.39}, "O 1s binding energy from the valence edge of Si₀.₅Ge₀.₅, eV": {"HSE06": 531.11, "r²SCAN": 531.35, "PBEsol": 531.54}, "standard_deviation_of_their_initial_state_shifts_in_PBEsol_eV": 0.23, "slope_of_the_layer's_initial_state_shifts_along_z_in_PBEsol_eV_per_nm": 0.02, "part of the line that is screening by the other layers, in the continuum model, eV": 0.01}, {"line": "Si 2p", "layer": "amorphous SiO₂ between interfaces 3 and 4", "inner_atoms": 8, "of_which_a_hole_counts_in_the_mean": 3, "shift_eV": {"HSE06": 3.88, "r²SCAN": 3.96, "PBEsol": 3.54}, "Si 2p binding energy from the valence edge of Si₀.₅Ge₀.₅, eV": {"HSE06": 103.57, "r²SCAN": 103.76, "PBEsol": 103.63}, "standard_deviation_of_their_initial_state_shifts_in_PBEsol_eV": 0.54, "slope_of_the_layer's_initial_state_shifts_along_z_in_PBEsol_eV_per_nm": -0.12, "part of the line that is screening by the other layers, in the continuum model, eV": -0.57}, {"line": "O 1s", "layer": "amorphous SiO₂ between interfaces 3 and 4", "inner_atoms": 16, "of_which_a_hole_counts_in_the_mean": 3, "shift_eV": {"HSE06": -0.02, "r²SCAN": -0.03, "PBEsol": -0.04}, "O 1s binding energy from the valence edge of Si₀.₅Ge₀.₅, eV": {"HSE06": 532.51, "r²SCAN": 532.78, "PBEsol": 532.89}, "standard_deviation_of_their_initial_state_shifts_in_PBEsol_eV": 0.33, "slope_of_the_layer's_initial_state_shifts_along_z_in_PBEsol_eV_per_nm": -0.12, "part of the line that is screening by the other layers, in the continuum model, eV": -0.56}], "the_same_atoms_in_the_clean_stack": [{"atom": "Si4", "place": "0.4 Å into the Si₀.₅Ge₀.₅ from interface 4", "bonds_angstrom": {"H114": 1.487, "O110": 1.634, "Si10": 2.328, "Ge15": 2.37}, "iao_charge": 0.72, "Si 2p shift, eV": {"HSE06": 1.01, "r²SCAN": 1.05, "PBEsol": 0.88}, "parts_of_PBEsol's_shift_eV": {"initial_state": 0.24, "final_state": 0.64}}, {"atom": "O110", "place": "at interface 4", "bonds_angstrom": {"Si3": 1.633, "Si4": 1.634}, "bond_angles_degrees": [149], "iao_charge": -0.9, "O 1s shift, eV": {"HSE06": -1.26, "r²SCAN": -1.25, "PBEsol": -1.21}, "parts_of_PBEsol's_shift_eV": {"initial_state": -0.16, "final_state": -1.05}}], "with_the_defect": [{"charge": "0", "net_spin_moment_mu_B": 0, "Fermi levels at which our DFT code's HSE06 has it lowest of the charges that stayed at the defect, in eV over the valence edge of Si₀.₅Ge₀.₅ where that layer comes nearest, in a gap of 0.74 eV": [0.0, 0.74], "place": "0.2 Å into the amorphous SiO₂ from interface 4", "new_bonds_angstrom": {"Si4–F290": 1.6}, "atoms_with_a_hole": [{"atom": "F290", "which": "added", "place": "0.9 Å into the amorphous SiO₂ from interface 4", "bonds_angstrom": {"Si4": 1.597}, "iao_charge": -0.54, "F 1s binding energy from the valence edge of Si₀.₅Ge₀.₅, eV": {"HSE06": 685.85, "r²SCAN": 686.16, "PBEsol": 686.19}}, {"atom": "Si4", "which": "bonded to the added F", "place": "0.5 Å into the Si₀.₅Ge₀.₅ from interface 4", "bonds_angstrom": {"F290": 1.597, "O110": 1.619, "Si10": 2.323, "Ge15": 2.365}, "iao_charge": 1.17, "Si 2p shift, eV": {"HSE06": 1.85, "r²SCAN": 1.88, "PBEsol": 1.64}, "parts_of_PBEsol's_shift_eV": {"initial_state": 0.86, "final_state": 0.78}, "change_eV": {"HSE06": 0.84, "r²SCAN": 0.83, "PBEsol": 0.76}, "parts_of_PBEsol's_change_eV": {"initial_state": 0.62, "final_state": 0.14}}, {"atom": "O110", "which": "2.0 Å from the defect's centre", "place": "at interface 4", "bonds_angstrom": {"Si4": 1.619, "Si3": 1.638}, "bond_angles_degrees": [150], "iao_charge": -0.9, "O 1s shift, eV": {"HSE06": -1.11, "r²SCAN": -1.1, "PBEsol": -1.08}, "parts_of_PBEsol's_shift_eV": {"initial_state": -0.06, "final_state": -1.02}, "change_eV": {"HSE06": 0.15, "r²SCAN": 0.15, "PBEsol": 0.13}, "parts_of_PBEsol's_change_eV": {"initial_state": 0.1, "final_state": 0.03}}], "near_atoms_angstrom": {"F290": [0.31, 0.29, -0.68], "Si4": [-0.31, -0.29, 0.68], "O110": [-1.42, -1.39, 0.26], "Si10": [-1.5, 1.28, 1.91], "Ge15": [1.28, -1.5, 1.94], "Si3": [-2.36, -2.67, 0.65], "O115": [2.76, 2.35, -0.62], "O155": [-1.96, -1.71, -2.85], "O152": [0.82, 3.13, -2.17], "Si1": [-2.73, 2.92, 0.67], "Si7": [2.9, -2.75, 0.75], "Si18": [-0.07, 2.56, 3.32], "O109": [-1.47, 3.92, 0.43], "Si185": [2.43, 2.8, -2.12], "Ge23": [2.69, -0.11, 3.35], "Ge19": [-2.79, -0.2, 3.29], "O113": [-2.51, -3.44, -0.77], "Ge20": [-0.01, -2.88, 3.43], "O199": [2.89, 1.63, -3.13]}, "PBEsol's initial-state changes of the near atoms' lines, with no hole, eV": {"Si4 2p": 0.62, "O110 1s": 0.1, "Si10 2p": 0.02, "Ge15 2p": 0.02, "Si3 2p": 0.05, "O115 1s": -0.07, "O155 1s": -0.02, "O152 1s": -0.07, "Si1 2p": 0.02, "Si7 2p": 0.02, "Si18 2p": 0.02, "O109 1s": 0.01, "Si185 2p": -0.05, "Ge23 2p": 0.01, "Ge19 2p": 0.02, "O113 1s": 0.01, "Ge20 2p": 0.02, "O199 1s": -0.06}}], "agreement_of_the_functionals_on_the_changes": {"margin": 0.1, "all methods": {"on_each_atom's_sign": {"agree": 2, "disagree": 0}, "on_each_pair's_order": {"agree": 1, "disagree": 0}}, "r²SCAN against HSE06": {"on_each_atom's_sign": {"agree": 2, "disagree": 0}, "on_each_pair's_order": {"agree": 1, "disagree": 0}, "mean_difference": -0.005, "mean_absolute_difference_as_percent_of_the_mean_size": 1.0, "mean_absolute_difference_in_changes_between_atoms_as_percent_of_their_mean_size": 1.4}, "PBEsol against HSE06": {"on_each_atom's_sign": {"agree": 2, "disagree": 0}, "on_each_pair's_order": {"agree": 1, "disagree": 0}, "mean_difference": -0.05, "mean_absolute_difference_as_percent_of_the_mean_size": 10.1, "mean_absolute_difference_in_changes_between_atoms_as_percent_of_their_mean_size": 8.7}}, "median minutes for one hole on 32 CPUs, with each functional starting from the last one's orbitals": {"PBEsol": 15.6, "r²SCAN": 12.0, "HSE06": 92.4}, "run_times": ["single points of the ground state in VASP, in PBEsol, then r²SCAN, then HSE06, 2 runs (289 atoms): 10,082 to 11,454 s each on 32 vCPUs (AMD EPYC).", "single points with a core hole in VASP, in PBEsol, then r²SCAN, then HSE06, 21 runs (289 atoms): 4,735 to 29,966 s each on 32 vCPUs (AMD EPYC, Intel Xeon).", "single points with a core hole and no empty bands in VASP, from PBEsol's ground state, in PBEsol, then r²SCAN, 3 runs (289 atoms): 1,320 to 2,032 s each on 32 vCPUs (AMD EPYC)."]}